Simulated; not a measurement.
{"formula": "Al2(HPO3)3", "space_group": "P6_3/m", "property": "dielectric response", "method": {"name": "r²SCAN perturbation theory, at 0 K", "program": "dft"}, "notes": ["Harmonic stretches of bonds to H lie several per cent above the real ones.", "Any group that turns in the real crystal, and would add to the static permittivity, is held here in one orientation.", "The indices and the reflectance, at normal incidence, hold well below the gap and above the vibrations, and the polarisability is by Clausius and Mossotti's relation. A single permittivity is a mean over directions, and the single index and the reflectance follow from the mean electronic permittivity. The principal indices are listed lowest first, and the birefringence is their spread.", "Tensors have x along a and y in the plane of a and b, and a Born tensor is that of the atom at its site's listed position, with a row for each direction of the field. An element's sites are numbered in the structure's order.", "The listed frequencies are harmonic, at Γ and transverse, with each degenerate set given once. Stability away from Γ wasn't calculated.", "The remaining notes are on the crystal's structure and ground state.", "The gap in r²SCAN is typically 20 to 30% too narrow, by our tests."], "values": {"static_permittivity": 5.05, "electronic_permittivity": 2.48, "ionic_permittivity": 2.57, "refractive_index": 1.57, "principal_refractive_indices": [1.57, 1.57, 1.585], "birefringence": 0.014, "reflectance_below_the_gap": 0.05, "electronic_polarisability_Å3_per_formula_unit": 15.1, "static_permittivity_tensor": [[4.83, 0, 0], [0, 4.83, 0], [0, 0, 5.5]], "electronic_permittivity_tensor": [[2.46, 0, 0], [0, 2.46, 0], [0, 0, 2.51]], "born_charges_e": [{"site": "Al", "mean": 3.28, "tensor": [[3.16, -0.23, 0], [0.23, 3.16, 0], [0, 0, 3.51]]}, {"site": "H", "mean": -0.23, "tensor": [[-0.24, 0.02, 0], [0.06, -0.26, 0], [0, 0, -0.19]]}, {"site": "P", "mean": 3.02, "tensor": [[2.17, -0.08, 0], [-0.36, 3.55, 0], [0, 0, 3.33]]}, {"site": "O1", "mean": -1.8, "tensor": [[-1.57, -0.85, 0], [-0.78, -2.25, 0], [0, 0, -1.57]]}, {"site": "O2", "mean": -1.59, "tensor": [[-1.77, -0.06, 0.74], [-0.13, -1.03, 0.14], [0.7, 0.06, -1.95]]}], "infrared_active_frequencies_cm-1": [246, 276, 319, 319, 428, 465, 511, 553, 566, 996, 1032, 1040, 1123, 1208, 2534], "permittivity_that_each_adds": [0.01, 0.32, 0.43, 0.05, 0.45, 0.26, 0.13, 0.15, 0.32, 0.14, 0.03, 0.02, 0.12, 0.13, 0.0], "other_optical_frequencies_cm-1": [105, 121, 122, 152, 170, 176, 178, 193, 222, 225, 256, 259, 271, 304, 305, 315, 318, 335, 448, 448, 452, 455, 472, 486, 510, 524, 550, 552, 567, 581, 592, 596, 611, 981, 1026, 1029, 1030, 1035, 1038, 1053, 1076, 1093, 1119, 1133, 1166, 1170, 1238, 1252, 2535, 2541, 2544], "highest_polar_longitudinal_frequency_cm-1": 2538}, "structure": {"cell": {"a": 7.878, "c": 7.105}, "sites": [["Al", "4f", "1/3", "2/3", 0.0555], ["H", "6h", 0.0152, 0.1764, 0.25], ["P", "6h", 0.3612, 0.0495, 0.25], ["O", "6h", 0.1367, 0.5175, 0.25], ["O", "12i", 0.1654, 0.7217, 0.571]], "relaxed_in": "r²SCAN", "starting_structure": "a measured one from the Crystallography Open Database"}, "ground_state": {"method": "r²SCAN", "program": "dft", "energy_above_hull_meV_per_atom": 0, "magnetic_order": "none"}, "notes_on_the_results": {"notes": ["Of the 2.57 that the ions add to the mean permittivity, 0.45 comes from the vibration at 428 cm⁻¹ (kinetic energy 68% O, 18% Al and 14% P), 0.43 from that at 319 cm⁻¹ (71% O and 28% Al) and 0.32 from that at 566 cm⁻¹ (65% O and 25% P). The lowest vibration that adds 0.1 or more is at 276 cm⁻¹ (58% O and 34% P), and adds 0.32. The polar vibrations' mean frequency, weighted by what each adds and taken over inverse squares, is 413 cm⁻¹.", "The lowest optical vibration's kinetic energy is 77% O and 13% Al, and the highest one's 97% H.", "The structure's symmetry forbids piezoelectricity."], "on_the_method": {"known_error": "In our tests against measurements, in r²SCAN, electronic permittivities of main-group and closed-shell compounds were typically 4% too high (65 crystals), and static ones under 20 were 4% off (85, mostly measured at room temperature), but no tested crystal was molecular or hydrogen-bonded."}}, "run_times": {"this_property": ["r²SCAN DFPT Γ-point phonons, permittivity and Born charges with their ground state (34 atoms, 36 k-points, further k-points of its own for the field's response): 57 s on 16 vCPUs (Intel Xeon)."]}}